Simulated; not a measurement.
{"material": "amorphous SiO₂/largely crystalline HfO₂ with an oxide layer of 75% V and 25% Sc", "family": "dipole layers between amorphous silica and largely crystalline hafnia", "design": {"dopant": "V", "codopant": "Sc", "share": 25}, "added_cations_1e14_per_cm2": {"Sc": 1.81, "V": 5.44}, "method": "Learned potentials made this structure. NEP89 quenched the two films, and PET-MAD relaxed them, and then, with every mass set to 25 u, melted the middle of the stack at 5000 K, held it at 3200 K for 4.5 ps, cooled it to 1400 K in 9 ps and then to 100 K, and relaxed it. r²SCAN at 500 eV (PAW, Γ point, dipole correction) then relaxed it for up to 12 steps, towards 0.12 eV/Å. Atoms tagged 0 stayed where the potentials put them, and those tagged 2 moved as one body. The undoped stacks' and crystalline oxides' values were calculated beforehand in the DFT code, with the same PAW files. A threshold shift is the vacuum step of a blank, which is the same stack with a layer of HfO₂, less this stack's.", "check_against_measurements": "This method missed its check: for six elements, differences between mean shifts were 0.32 V off, where 0.25 was allowed and predicting no change gives 0.44. That supports a large change's direction, and not its size. The other quantities are unchecked. Measured with Sc alone, in other stacks: −0.05 V for a whole film of its oxide, with fixed charge taken out (Adachi et al., ECS Transactions 11(4), 157, 2007). No measured shift was compared for V.", "limits": "There is no silicon channel, gate metal or fixed charge, and the layer was put at the interface by hand. The potentials have no explicit long-range electrostatics. PET-MAD's energies favour large dipoles more than r²SCAN's do, so it probably exaggerates differences between layers. The slab's free faces can set its gap. The melt's height is fixed by an assumed volume for each oxide, which the added thickness mostly repeats.", "note": "This is one small glass. Its step scatters from glass to glass by 0.6 to 1.2 V, depending on the layer, so only the mean of many is a prediction. A state's shares are as the DFT code divides it among the atoms, and another division would give other shares.", "zero_of_the_shifts": "The blank only adds HfO₂ to HfO₂, which should shift nothing, yet its vacuum step lies 0.26 ± 0.05 V from that of the stack with no layer, for an unknown cause. So the zero of these shifts is unsure by about that much, and those from the blank were mostly more negative than the measured ones. This layer's mean shift is negative from the blank and positive from the stack with no layer, so the calculation doesn't show which way it moves a threshold.", "threshold_shift_of_all_cells_V": {"mean": -0.127, "standard_error": 0.072, "cells": 121, "mean_from_the_stack_with_no_layer": 0.141}, "r2SCAN": {"vacuum_step_hafnia_less_silica_eV": -1.804, "slab_gap_eV": 2.028, "highest_filled_state_shares": {"O": 0.94, "Si": 0.04, "Hf": 0.0, "Sc": 0.01, "V": 0.01}, "lowest_empty_state_shares": {"O": 0.26, "Si": 0.01, "Hf": 0.0, "Sc": 0.0, "V": 0.72}, "threshold_shift_V": -0.058, "largest_force_left_eV_per_angstrom": 0.114, "dopants": {"Sc": {"effective_coordination_number": 4.23, "oxygen_bond_angstrom": 2.027, "share_of_its_oxygens_on_Si": 0.4, "share_of_its_oxygens_on_Hf": 0.1}, "V": {"effective_coordination_number": 3.6, "oxygen_bond_angstrom": 1.723, "share_of_its_oxygens_on_Si": 0.1, "share_of_its_oxygens_on_Hf": 0.4}}, "Si_O_Si_bridges": 45, "oxygens_on_one_Si": 6, "O_O_bonds": 0}, "structure_from_the_learned_potentials": {"cell_angstrom": [10.5, 10.5, 30.0], "elements": "O O O O Si O Si O O O O O Si O O Si Si Si O Si Si O O O Si O Si O O Si O O O Si O O O O O Si Si O O Si O O O O O Si Si O O O O O O Si Si O Si O O O Si Si O O Si O O Si O Hf Hf O O O O O O O O O O O O Hf O O Hf Hf O O O Hf Hf O O Hf O Hf Hf O Hf Hf Hf Hf O O Hf O Hf O O O O O O O O O O Hf O O O O Hf Hf Hf Hf O O O O Hf O Hf O O Hf O O O O O O Sc O Sc O O V O O O V O V O V O O O O V V O O", "tags": "01001111001000010100011011110001001000001110110010001011111100011010110121211222221112211222122211121112112111222212111121112122211212222221211111111111111111111111111111", "positions_angstrom": [[7.958, 3.794, 7.828], [5.926, 8.398, 10.202], [5.118, 6.359, 5.528], [9.864, 5.05, 6.277], [2.934, 9.572, 9.844], [0.958, 2.847, 10.034], [3.465, 4.213, 11.057], [8.682, 0.905, 12.489], [9.252, 0.925, 7.979], [0.346, 1.408, 5.846], [4.971, 4.13, 11.661], [6.62, 9.999, 7.842], [1.799, 3.466, 8.79], [5.679, 4.941, 7.617], [5.818, 0.955, 5.669], [10.469, 7.991, 12.408], [1.825, 1.175, 6.524], [7.334, 0.437, 11.646], [1.164, 7.209, 6.735], [4.845, 2.131, 6.22], [5.746, 4.946, 5.984], [6.577, 3.434, 9.884], [6.183, 1.583, 11.837], [1.703, 10.051, 6.53], [1.767, 1.892, 11.107], [3.824, 7.189, 13.274], [6.907, 7.85, 11.355], [3.212, 2.328, 18.893], [5.318, 7.782, 7.858], [0.31, 5.913, 7.309], [3.46, 8.271, 6.183], [2.818, 2.908, 11.788], [8.858, 8.914, 9.008], [5.643, 9.071, 8.791], [2.947, 8.431, 11.027], [2.117, 8.838, 8.608], [7.311, 4.863, 5.519], [4.976, 3.59, 5.468], [1.847, 2.175, 7.812], [2.095, 8.552, 7.01], [9.278, 7.472, 9.607], [0.151, 9.574, 12.655], [7.617, 0.52, 10.047], [9.296, 1.217, 6.35], [9.141, 7.699, 13.394], [3.25, 3.9, 9.448], [4.357, 10.012, 9.109], [9.771, 6.56, 8.334], [7.99, 6.984, 10.458], [6.4, 3.652, 8.301], [5.002, 7.804, 6.258], [8.697, 2.614, 5.774], [10.352, 7.668, 10.813], [8.28, 0.032, 5.8], [10.125, 0.214, 10.352], [7.443, 3.747, 12.444], [2.871, 5.698, 11.317], [8.943, 0.011, 9.26], [6.277, 3.195, 11.45], [1.304, 7.215, 12.813], [6.719, 10.214, 6.205], [3.318, 1.574, 5.946], [5.481, 2.404, 7.73], [0.736, 1.541, 12.301], [10.148, 0.423, 11.957], [8.514, 4.124, 6.332], [2.379, 0.506, 10.45], [6.064, 8.851, 5.58], [7.562, 3.927, 14.045], [6.411, 6.881, 12.497], [1.253, 4.799, 8.041], [2.783, 7.16, 12.084], [6.311, 2.428, 22.709], [6.518, 9.474, 20.509], [7.776, 2.426, 24.101], [3.666, 5.748, 15.686], [5.921, 4.182, 20.674], [1.058, 5.928, 22.712], [1.058, 9.433, 22.708], [1.061, 2.432, 22.718], [9.034, 9.442, 22.511], [3.822, 7.682, 24.467], [10.479, 9.402, 18.998], [0.288, 0.776, 20.823], [9.412, 4.499, 17.024], [6.628, 4.174, 24.531], [3.785, 9.443, 22.512], [9.524, 0.822, 19.127], [8.563, 2.753, 19.556], [3.82, 4.18, 24.478], [5.198, 7.677, 23.002], [7.78, 5.925, 24.1], [4.903, 3.647, 16.958], [1.383, 7.681, 24.52], [9.036, 2.429, 22.519], [5.192, 0.679, 23.001], [4.474, 4.02, 18.966], [4.428, 2.643, 14.534], [5.513, 7.716, 20.949], [10.442, 0.681, 23.003], [0.45, 6.016, 18.831], [3.995, 8.079, 18.43], [1.715, 9.552, 20.383], [6.633, 7.676, 24.527], [1.917, 5.824, 20.296], [9.694, 7.56, 19.336], [7.781, 9.43, 24.097], [1.961, 2.357, 20.531], [2.772, 7.661, 20.086], [6.447, 7.988, 15.169], [2.53, 5.928, 24.097], [6.308, 9.428, 22.712], [2.529, 2.43, 24.106], [9.068, 4.18, 24.474], [0.555, 2.338, 18.641], [1.376, 0.678, 24.53], [5.556, 0.71, 21.006], [5.693, 2.206, 18.905], [0.315, 7.621, 20.91], [8.456, 5.623, 19.513], [9.067, 0.678, 24.476], [8.616, 0.705, 17.424], [0.461, 4.164, 20.751], [6.653, 6.152, 20.32], [6.625, 0.679, 24.526], [9.601, 9.354, 15.431], [3.818, 0.681, 24.474], [1.38, 4.182, 24.532], [10.445, 7.681, 22.999], [4.308, 0.751, 17.974], [9.799, 4.216, 19.039], [10.444, 4.178, 23.006], [4.493, 9.186, 16.67], [9.035, 5.931, 22.515], [9.072, 7.682, 24.468], [3.788, 5.926, 22.515], [2.529, 9.433, 24.096], [3.785, 2.433, 22.52], [5.192, 4.175, 23.006], [2.718, 0.632, 20.922], [6.309, 5.924, 22.715], [6.826, 2.215, 20.495], [7.841, 7.996, 19.916], [5.576, 1.027, 16.308], [7.939, 0.409, 20.257], [2.494, 7.449, 17.189], [8.961, 4.737, 14.334], [7.265, 9.348, 12.033], [5.4, 6.526, 14.126], [7.482, 2.536, 14.936], [8.804, 0.949, 15.576], [0.76, 5.957, 15.66], [2.903, 9.801, 18.734], [8.376, 8.454, 14.839], [6.248, 4.64, 14.688], [3.063, 4.182, 20.588], [0.183, 1.835, 15.886], [5.601, 9.707, 15.394], [4.749, 9.966, 14.108], [9.617, 5.566, 15.741], [5.434, 9.578, 18.883], [1.442, 2.26, 16.915], [2.716, 1.162, 16.683], [1.859, 3.846, 16.634], [7.428, 10.08, 14.846], [5.349, 6.117, 18.856], [5.556, 2.822, 15.605], [2.393, 5.829, 16.659], [8.715, 7.01, 16.072], [2.909, 5.32, 18.417]]}, "structure_after_r2SCAN": {"cell_angstrom": [10.5, 10.5, 30.0], "elements": "O O O O Si O Si O O O O O Si O O Si Si Si O Si Si O O O Si O Si O O Si O O O Si O O O O O Si Si O O Si O O O O O Si Si O O O O O O Si Si O Si O O O Si Si O O Si O O Si O Hf Hf O O O O O O O O O O O O Hf O O Hf Hf O O O Hf Hf O O Hf O Hf Hf O Hf Hf Hf Hf O O Hf O Hf O O O O O O O O O O Hf O O O O Hf Hf Hf Hf O O O O Hf O Hf O O Hf O O O O O O Sc O Sc O O V O O O V O V O V O O O O V V O O", "tags": "01001111001000010100011011110001001000001110110010001011111100011010110121211222221112211222122211121112112111222212111121112122211212222221211111111111111111111111111111", "positions_angstrom": [[7.958, 3.794, 7.828], [5.95, 8.408, 10.2], [5.118, 6.359, 5.528], [9.864, 5.05, 6.277], [2.944, 9.575, 9.836], [0.97, 2.852, 10.043], [3.523, 4.203, 11.045], [8.771, 0.873, 12.482], [9.252, 0.925, 7.979], [0.346, 1.408, 5.846], [5.024, 4.082, 11.659], [6.62, 9.999, 7.842], [1.799, 3.466, 8.79], [5.679, 4.941, 7.617], [5.818, 0.955, 5.669], [10.579, 7.961, 12.356], [1.825, 1.175, 6.524], [7.41, 0.413, 11.64], [1.164, 7.209, 6.735], [4.845, 2.131, 6.22], [5.746, 4.946, 5.984], [6.577, 3.377, 9.859], [6.255, 1.547, 11.865], [1.703, 10.051, 6.53], [1.803, 1.901, 11.098], [3.954, 7.226, 13.231], [6.965, 7.84, 11.309], [3.448, 2.247, 18.605], [5.318, 7.782, 7.858], [0.31, 5.913, 7.309], [3.46, 8.271, 6.183], [2.845, 2.919, 11.785], [8.858, 8.914, 9.008], [5.643, 9.071, 8.791], [3.002, 8.438, 11.008], [2.117, 8.838, 8.608], [7.311, 4.863, 5.519], [4.976, 3.59, 5.468], [1.847, 2.175, 7.812], [2.095, 8.552, 7.01], [9.307, 7.475, 9.592], [0.226, 9.545, 12.617], [7.671, 0.551, 10.047], [9.296, 1.217, 6.35], [9.274, 7.615, 13.346], [3.261, 3.887, 9.443], [4.357, 10.012, 9.109], [9.771, 6.56, 8.334], [8.027, 6.959, 10.418], [6.4, 3.652, 8.301], [5.002, 7.804, 6.258], [8.697, 2.614, 5.774], [10.407, 7.656, 10.773], [8.28, 0.032, 5.8], [10.18, 0.189, 10.318], [7.565, 3.731, 12.285], [2.982, 5.701, 11.306], [8.969, 0.008, 9.251], [6.323, 3.145, 11.42], [1.412, 7.198, 12.77], [6.719, 10.214, 6.205], [3.318, 1.574, 5.946], [5.481, 2.404, 7.73], [0.779, 1.528, 12.29], [10.225, 0.391, 11.914], [8.514, 4.124, 6.332], [2.397, 0.513, 10.436], [6.064, 8.851, 5.58], [7.766, 3.92, 13.867], [6.513, 6.853, 12.45], [1.253, 4.799, 8.041], [2.895, 7.166, 12.06], [6.565, 2.359, 22.36], [6.766, 9.4, 20.166], [8.03, 2.356, 23.752], [3.892, 5.628, 15.44], [6.157, 4.116, 20.345], [1.312, 5.859, 22.363], [1.313, 9.364, 22.36], [1.315, 2.362, 22.369], [9.288, 9.372, 22.162], [4.076, 7.613, 24.119], [10.705, 9.335, 18.661], [0.508, 0.71, 20.494], [9.673, 4.322, 16.706], [6.882, 4.105, 24.182], [4.04, 9.373, 22.163], [9.758, 0.748, 18.792], [8.807, 2.675, 19.252], [4.075, 4.111, 24.129], [5.452, 7.607, 22.653], [8.035, 5.856, 23.751], [5.071, 3.548, 16.683], [1.638, 7.612, 24.172], [9.291, 2.36, 22.17], [5.446, 0.609, 22.652], [4.689, 3.943, 18.681], [4.697, 2.587, 14.242], [5.755, 7.647, 20.597], [10.696, 0.612, 22.654], [0.688, 5.923, 18.482], [4.216, 8.015, 18.132], [1.912, 9.47, 20.047], [6.888, 7.607, 24.178], [2.124, 5.754, 19.981], [9.915, 7.475, 18.931], [8.035, 9.361, 23.748], [2.184, 2.276, 20.218], [2.993, 7.586, 19.779], [6.668, 7.91, 15.125], [2.785, 5.859, 23.748], [6.562, 9.358, 22.363], [2.783, 2.36, 23.757], [9.322, 4.111, 24.126], [0.8, 2.241, 18.311], [1.631, 0.609, 24.181], [5.789, 0.628, 20.657], [5.931, 2.138, 18.582], [0.516, 7.536, 20.54], [8.692, 5.546, 19.155], [9.322, 0.609, 24.127], [8.808, 0.704, 17.113], [0.684, 4.092, 20.429], [6.89, 6.088, 19.955], [6.879, 0.609, 24.178], [9.802, 9.256, 15.382], [4.073, 0.612, 24.125], [1.634, 4.113, 24.184], [10.7, 7.612, 22.65], [4.529, 0.68, 17.679], [10.024, 4.134, 18.726], [10.699, 4.109, 22.658], [4.643, 9.132, 16.37], [9.289, 5.862, 22.166], [9.327, 7.613, 24.119], [4.042, 5.857, 22.166], [2.784, 9.364, 23.747], [4.04, 2.364, 22.171], [5.447, 4.106, 22.657], [2.921, 0.547, 20.616], [6.564, 5.855, 22.367], [7.063, 2.139, 20.157], [8.075, 7.914, 19.551], [5.809, 0.948, 16.032], [8.172, 0.334, 19.913], [2.705, 7.368, 16.906], [9.152, 4.758, 14.088], [7.402, 9.312, 11.965], [5.527, 6.488, 14.062], [7.714, 2.508, 14.722], [9.029, 0.902, 15.269], [0.98, 5.888, 15.389], [3.132, 9.729, 18.437], [8.569, 8.356, 14.809], [6.47, 4.6, 14.569], [3.282, 4.117, 20.291], [0.423, 1.746, 15.558], [5.825, 9.674, 15.173], [5.057, 9.868, 13.822], [9.844, 5.5, 15.524], [5.679, 9.498, 18.54], [1.667, 2.184, 16.592], [2.956, 1.102, 16.379], [2.081, 3.778, 16.349], [7.655, 9.977, 14.668], [5.588, 6.038, 18.508], [5.789, 2.769, 15.348], [2.601, 5.744, 16.397], [8.972, 6.91, 16.059], [3.135, 5.253, 18.136]]}, "run_times": ["melt and quench of 2 cells with the learned potential PET-MAD, 64 runs (170 atoms): 3,135 to 6,532 s each on 4 vCPUs (AMD EPYC).", "r²SCAN relaxation, 127 runs (170 atoms): 95 to 1,466 s each on 16 vCPUs (AMD EPYC, Intel Xeon).", "HSE06 single point, 4 runs (170 atoms): 606 to 835 s each on 16 vCPUs (AMD EPYC)."]}